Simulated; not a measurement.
{"formula": "Sr2SnS4", "space_group": "Ama2", "property": "point defect", "of": {"defect": "S vacancy", "site": ["S", "4b", 0.25, 0.0701, 0.8145]}, "method": {"name": "DD-RSH-CAM supercell at one k-point, with the atoms held where r²SCAN+rVV10 left them after a search in PBEsol, and corrected for its size", "program": "VASP 6.6.1, with our DFT code for the band gap and the permittivities, and pydefect 0.10.1 for the correction", "known_error": "Seven anion vacancies' levels were 0.2 eV from measured ones on average."}, "notes": ["Charges from +2 to −2 were calculated, in a supercell of 56 atoms whose images lie 12.3 Å apart. There, at one mean-value k-point, away from Γ, VASP relaxed 14 defect structures with PBEsol, and then, with r²SCAN+rVV10, the best at each charge that the defect held. A relaxation stops, often at its first step in the second functional, once it is predicted to gain under 4 meV more in the first or 8 meV in the second, and that gain is counted. One that runs out of steps may have up to 50 meV left. The size correction (after Kumagai and Oba) uses a static permittivity of 10.5 to 11.2 by axis. Of three sites it is on the one that is lowest at a charge of +2, by 0.11 and 0.71 eV in PBEsol. Its other charges were started only there, and on another site its levels may differ.", "Only the nearest neighbours are listed, so longer bonds may be left out.", "The remaining notes are on the crystal's structure and ground state.", "The gap in r²SCAN+rVV10 is typically 20 to 30% too narrow, by our tests."], "caution": "Some of these results are doubtful; see the notes after them.", "structure": {"cell": {"a": 9.981, "b": 10.312, "c": 7.269}, "sites": [["Sr", "4a", 0, 0, 0], ["Sr", "4b", 0.25, 0.1912, 0.4607], ["Sn", "4b", 0.25, 0.2773, 0.9725], ["S", "4b", 0.25, 0.0701, 0.8145], ["S", "4b", 0.25, 0.4396, 0.7378], ["S", "8c", 0.0546, 0.2742, 0.1646]], "relaxed_in": "r²SCAN+rVV10", "starting_structure": "a measured one from the Crystallography Open Database"}, "values": {"host_band_gap_eV": 4.31, "stable_charges": null, "transition_levels": [{"charges": "+2/0", "above_valence_band_eV": 1.76, "below_conduction_band_eV": 2.56}, {"charges": "0/-2", "above_valence_band_eV": null, "below_conduction_band_eV": null}]}, "ground_state": {"method": "r²SCAN+rVV10", "program": "our DFT code", "energy_above_hull_meV_per_atom": 20, "magnetic_order": "none"}, "notes_on_the_results": {"notes": ["VASP then ran DD-RSH-CAM on five of the defect's structures and on the perfect cell, with the atoms held. Those are the states that were stable in r²SCAN or might become so, and the hybrid hasn't tested any other charge. The valence-band top is the perfect cell's highest level, moved by r²SCAN's step from its k-point to the true top, and the gap of 4.3 eV is DD-RSH-CAM's by our DFT code. These values leave out spin–orbit coupling, which narrows the ground state's gap by 0.02 eV. DD-RSH-CAM's share of exact exchange falls from 100% at short range to 21% at long range, which is the inverse of the crystal's electronic permittivity, and is half way between at 0.4 Å.", "The study in r²SCAN has these doubts. At a charge of −2, but for the move of the conduction-band bottom to HSE06's, electrons are bound hardly more deeply than in the perfect crystal, if at all, and may lie on the host. So that charge isn't counted. Whether a charge more negative than 0 is stable isn't known, since that turns on an energy that this method can't give. The hybrid ran only on its structures, so a level beside a charge of −2 isn't settled here either.", "As the Fermi level rises through the gap, the defect's charge seems to go from +2 to 0, then −2. (+2/0) lies 1.76 eV above the valence-band top and 2.56 eV below the conduction-band bottom. It takes more than one electron at once (negative U), and there the charge +1 lies 0.17 eV higher. (0/−2) isn't settled, and came out 3.38 eV above the valence-band top and 0.93 eV below the conduction-band bottom. It takes more than one electron at once (negative U), and there the charge −1 lies 0.23 eV higher.", "Counting from the valence-band top, the study from r²SCAN+rVV10's energies, in HSE06's gap of 3.6 eV, has (+2/0) at 1.25 eV; (0/−2) at 2.89 eV. That puts (+2/0) 2.36 eV and (0/−2) 0.72 eV below HSE06's conduction-band bottom. Not all of that study's levels are settled.", "At a charge of +2, one Sn atom nearby moves 1.2 Å away from the site, and then has 4 S at 2.35 to 2.62 Å. At a charge of 0, its nearest Sn (at first 2.43 Å away) moves about 0.4 Å inwards, and its 3 nearest Sr (at first 2.86 to 2.93 Å away) move by under 0.05 Å on average. At a charge of −2, its nearest Sn (at first 2.43 Å away) moves about 0.45 Å inwards, and its 3 nearest Sr (at first 2.86 to 2.93 Å away) move about 0.05 Å inwards."]}, "run_times": {"this_property": ["Our DFT code, r²SCAN DFPT permittivity and Born charges with their ground state (14 atoms, 32 k-points, further k-points of its own for the field's response): 15 s on 16 vCPUs (AMD EPYC).", "Our DFT code, RPA@r²SCAN dielectric matrix at one q-point with its ground state (14 atoms, 3 k-points, 1,560 empty bands, 150 eV screening cutoff): 67 s on 16 vCPUs (AMD EPYC).", "Our DFT code, DD-RSH-CAM single point (14 atoms, 18 k-points): 62 s on 16 vCPUs (AMD EPYC).", "Our DFT code, DD-RSH-CAM's screened stand-in single point with band energies (14 atoms, 18 k-points, bands at 2 k-points): 53 s on 16 vCPUs (AMD EPYC).", "Our DFT code, r²SCAN single point, 2 runs (14 atoms): 14 s (32 k-points) and 26 s (108 k-points) on 4 vCPUs (AMD EPYC).", "Our DFT code, r²SCAN single point with band energies (14 atoms, 32 k-points, bands at 55 k-points): 16 s on 16 vCPUs (AMD EPYC).", "Our DFT code, r²SCAN single point with band energies (14 atoms, 32 k-points, bands at 15 k-points): 21 s on 4 vCPUs (AMD EPYC).", "Our DFT code, HSE06 single point with band energies (14 atoms, 18 k-points, bands at 2 k-points): 54 s on 16 vCPUs (AMD EPYC).", "Our DFT code, r²SCAN single point with band energies (14 atoms, 63 k-points, bands at 4 k-points): 15 s on 4 vCPUs (AMD EPYC).", "Our DFT code, r²SCAN DFPT Γ-point phonons, permittivity and Born charges with their ground state (14 atoms, 32 k-points, further k-points of its own for the field's response): 35 s on 16 vCPUs (AMD EPYC).", "pydefect, finite-size charge corrections, 19 runs: 1 to 3 s each on 4 vCPUs, summing to 43 s.", "Its runs, timed or not, include those on the perfect crystal, and the semilocal search for the defect's structures."]}}